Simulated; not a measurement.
{"formula": "Ti3Fe4Zn", "space_group": "P4/mmm", "property": "Bader charges", "method": {"name": "r²SCAN, with Bader's analysis of the density", "program": "our DFT code", "known_error": "In our tests on over 100 crystals, our DFT code's and VASP's mean charges of an element differed by 0.01 e in the median, and by about 0.3 e at most, in perchlorates, where our DFT code's match a calculation with all the electrons."}, "notes": ["Sites are numbered by element in the order of the structure's list, and are given only where an element's atoms differ by 0.05 e or more.", "A Bader charge is not an oxidation state: in a salt it's usually smaller, and in an alloy it also counts how the atoms share the space.", "Our own script averages the atoms' charges, and gives any maximum of the density on a bond between two like atoms of a non-metal or metalloid to those atoms.", "Electrons between the atoms, as in an electride, count as an atom's unless the density has a maximum there.", "The remaining notes are on the crystal's structure and ground state.", "r²SCAN puts the magnetic metals Cr, Fe and Co too low in energy beside many of their compounds, so one that has been made can seem unstable, most of all where that element is among its competing phases.", "r²SCAN can give a metal moments that are too large, or that the real one lacks, and can choose the wrong order."], "values": {"mean_charges_e": {"Ti": 1.2, "Fe": -0.84, "Zn": -0.22}, "charges_of_unlike_sites_e": {"Fe1": -1.18, "Fe2": -0.51}, "mean_basin_volumes_Å3": {"Ti": 10.3, "Fe": 15.9, "Zn": 13.3}}, "structure": {"cell": {"a": 3.045, "c": 11.619}, "sites": [["Ti", "1a", 0, 0, 0], ["Ti", "2g", 0, 0, 0.2556], ["Fe", "2h", 0.5, 0.5, 0.1287], ["Fe", "2h", 0.5, 0.5, 0.3818], ["Zn", "1b", 0, 0, 0.5]], "relaxed_in": "r²SCAN", "starting_structure": "a calculated one from the Alexandria database"}, "ground_state": {"method": "r²SCAN", "program": "our DFT code", "energy_above_hull_meV_per_atom": 116, "magnetic_order": "ferrimagnetic"}, "run_times": {"this_property": ["Our DFT code, r²SCAN single point with Bader charges (8 atoms, 768 k-points, spin-polarised): 46 s on 4 vCPUs (AMD EPYC)."]}}